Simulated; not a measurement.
{"formula": "SrAg2ScF8", "space_group": "P-1", "property": "lattice thermal conductivity", "of": {"temperature_K": 300}, "method": {"name": "harmonic phonons by finite displacements in r²SCAN", "program": "Our DFT code for the forces and phonopy 4.13 for the interpolation, with our own scripts for the force constants and sums", "known_error": "In our tests of r²SCAN, 11 of 136 crystals with a measured structure had an imaginary mode, and in 7 crystals whose lowest mode was at 20i to 73i cm⁻¹, VASP's lay within 9 cm⁻¹ of it."}, "notes": ["Wavevectors q are in the reciprocal axes of the conventional cell.", "The remaining notes are on the crystal's structure and ground state.", "r²SCAN can choose the wrong magnetic order, or give one to a crystal that really has none."], "caution": "Some of these results are doubtful; see the notes after them.", "structure": {"cell": {"a": 4.282, "b": 5.443, "c": 7.325, "alpha": 91.36, "beta": 89.89, "gamma": 95.05}, "sites": [["Ag", "2i", 0.4892, 0.4977, 0.744], ["Sr", "1a", 0, 0, 0], ["Sc", "1b", 0, 0, 0.5], ["F", "2i", 0.0722, 0.7738, 0.2818], ["F", "2i", 0.0707, 0.7727, 0.7096], ["F", "2i", 0.4171, 0.2258, 0.5052], ["F", "2i", 0.4967, 0.2609, 0.0057]], "relaxed_in": "r²SCAN", "starting_structure": "a calculated one from the Alexandria database"}, "values": {"conductivity_W_per_m_K": null}, "ground_state": {"method": "r²SCAN", "program": "our DFT code", "energy_above_hull_meV_per_atom": 63, "magnetic_order": "antiferromagnetic", "kind_of_order_is_decided_in_this_method": false}, "notes_on_the_results": {"notes": ["No conductivity was calculated, since the Boltzmann equation needs every phonon to be real.", "With so small a gap the electrons are smeared by 0.15 eV, as a metal's are, which can put some of them across it.", "There are imaginary modes at 8 of the 8 wavevectors that were calculated. The lowest calculated mode is 108i cm⁻¹ at q = (1/2, 1/2, 0). It has 98% of its kinetic energy on F. F moves furthest. So the crystal would distort at 0 K, unless zero-point motion prevents it. Heat can make such a structure stable, which harmonic phonons can't show.", "The remaining notes are on the crystal's structure and ground state.", "The magnetic order is undecided, since the lowest states are too close to rank with confidence.", "The gap depends on the order: in r²SCAN and on the same k-points, another state, with a net moment of 1.0 μB per formula unit, has a gap that is 0.11 eV narrower.", "Without a U, the gap in r²SCAN of a compound with moments on an open d shell can be several times too narrow."]}, "run_times": {"this_property": ["Our DFT code, r²SCAN single point, 180 runs (spin-polarised): from 57 s (24 atoms, 192 k-points) to 3.7 min (48 atoms, 96 k-points) on 16 vCPUs (AMD EPYC), summing to 6.5 h.", "phonopy, phonon spectrum and thermal properties from given force constants (12 atoms): 2 s on 4 vCPUs (AMD EPYC).", "phonopy, phonon density of states from given force constants (12 atoms): 2 s on 4 vCPUs (AMD EPYC).", "Together these used 104 vCPU-hours."]}}